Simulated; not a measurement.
{"formula": "Tl2Tb2HfS6", "space_group": "C2/m", "property": "refractive index and optical absorption", "method": {"name": "r²SCAN+rVV10 by independent particles, moved to HSE06's gap, without excitons, local fields, phonons or spin–orbit coupling", "program": "our DFT code", "known_error": "We have no test with 4f electrons held in the core, and in our tests on 54 other crystals with direct gaps over 1.2 eV, it missed the refractive index measured below the gap by 3% on average."}, "notes": ["If p, d or f levels of Tl form a band edge, spin–orbit coupling mixes them, which can brighten a weak or forbidden transition, though not one that parity forbids, and can shrink the spread between polarisations. The 4f electrons of Tb are held in the core, so every transition from or to them is missing, and the real crystal can absorb light below these onsets.", "The onsets share the error of HSE06's gap. In our tests on six semiconductors with 4f electrons in the core, HSE06's gap was narrower than the measured one, mostly an edge of absorption, by 0.35 eV on average and by up to 0.6.", "Coordinates of k are in the reciprocal axes of the conventional cell.", "The remaining notes are on the crystal's structure and ground state.", "Tb is calculated as trivalent, with its 4f electrons held in the core, so their moment and levels are left out. Its PAW file is pslibrary's, regenerated with an added f projector that was set by agreement with VASP.", "The gap in r²SCAN+rVV10 is typically 20 to 30% too narrow, by our tests.", "The ground state's values with spin–orbit coupling are our DFT code's without it, plus the changes that VASP finds in r²SCAN, since our DFT code can't add it with our PAW files that hold 4f electrons in the core."], "caution": "Some of these results are doubtful; see the notes after them.", "structure": {"cell": {"a": 6.749, "b": 11.639, "c": 7.815, "beta": 107.19}, "sites": [["Tl", "4g", 0, 0.1702, 0], ["Tb", "4h", 0, 0.3332, 0.5], ["Hf", "2c", 0, 0, 0.5], ["S", "4i", 0.2444, 0, 0.3029], ["S", "8j", 0.2242, 0.1565, 0.6953]], "relaxed_in": "r²SCAN+rVV10", "starting_structure": "a calculated one from the Alexandria database"}, "values": {"refractive_index_at_long_wavelengths": 2.53, "electronic_permittivity": 6.4, "refractive_index_at_589_nm": 2.73, "refractive_index_at_589_nm_by_polarisation": {"nearly perpendicular to the bc plane": 2.68, "along b": 2.74, "at 3° from c": 2.77}, "birefringence_at_long_wavelengths": 0.051, "birefringence_at_589_nm": 0.088, "abbe_number": null, "onset_of_direct_absorption_at_1_per_μm_eV": 2.97, "onset_above_band_gap_eV": 0.8, "onset_of_direct_absorption_at_10_per_μm_eV": 3.52, "direct_absorption_at_589_nm_per_μm": 0, "efficiency_of_an_ideal_solar_cell_0.5_μm_thick_by_direct_absorption_percent": 3.6}, "ground_state": {"method": "r²SCAN+rVV10", "program": "our DFT code", "energy_above_hull_meV_per_atom": 20, "magnetic_order_without_4f_moments": "none"}, "notes_on_the_results": {"notes": ["Every transition is moved up by 0.50 eV, which makes the least direct gap 2.89 eV, as in HSE06. The band gap in HSE06 is 2.17 eV, and without phonons nothing is absorbed between the two.", "The transition across r²SCAN+rVV10's least direct gap, at a point near k = (0.33, 1, −0.13), is weak: its Kane energy 2|p|²/m is 0.16 eV, as a mean over polarisations. The first transition at that point whose mean Kane energy is 1 eV or more lies 0.35 eV higher.", "Some polarisation reaches 1 per μm at 2.95 eV, and at 3.05 eV all of them do, a spread of 0.10 eV. The first polarisation lies perpendicular to the ab plane and the last at 8° from a, 83° apart.", "Up to 10 eV, the mean ε₂, smoothed by 0.1 eV, has peaks of 11 at 4.0 eV and 9.1 at 5.7 eV.", "The mean index rises by 0.1872 from 656 to 486 nm, for an Abbe number of 9.2, which doesn't count, since with phonons the crystal would absorb some of that light across its indirect gap.", "Sunlight (AM1.5G) offers 11.2 mA/cm² above the band gap of 2.17 eV, of which a film 500 nm thick on a mirror, with no reflection at its front, absorbs 2.1 by direct transitions. With only the radiative loss of a perfect absorber with that gap, a film's efficiency would be 3.6%. With so indirect a gap a real film also absorbs with a phonon's help, as silicon does, and could be far more efficient.", "Spin–orbit coupling, which is left out, narrows the least direct gap by an estimated 0.06 eV, and may move the onsets by as much."]}, "run_times": {"this_property": ["Our DFT code, HSE06 single point with band energies (11 atoms, 36 k-points, bands at 7 k-points): 2.5 min on 16 vCPUs (Intel Xeon).", "Our DFT code, r²SCAN+rVV10 single point with independent-particle optics (11 atoms, 63 k-points, 123 bands, k·p interpolation between the k-points): 85 s on 4 vCPUs (Intel Xeon).", "Our DFT code, r²SCAN+rVV10 single point with independent-particle optics (11 atoms, 63 k-points, 1 k-point for the optics, 36 empty bands): 89 s on 4 vCPUs (Intel Xeon).", "Together these used 51 vCPU-minutes."]}}